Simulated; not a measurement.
{"formula": "Mg2PtCu", "space_group": "Pmmm", "property": "plasma frequency and Fermi velocity", "method": {"name": "r²SCAN", "program": "The DFT code and BoltzTraP2 26.3.1", "known_error": "In our tests on 28 metals, its plasma frequencies missed the measured ones by 13% in the median and were mostly too high, most of all in the magnets Fe and FeSn, at 1.7 and 2.6 times the measured."}, "notes": ["BoltzTraP2 interpolated the bands from 1368 irreducible k-points. The sums over the Fermi surface are at 300 K, without spin–orbit coupling. The plasma frequency is Drude's, unscreened. All electrons are taken to have one mean free path λ, which isn't calculated. Correlations that make electrons heavier are left out."], "structure": {"cell": {"a": 3, "b": 3.379, "c": 6.069}, "sites": [["Mg", "2q", 0, 0, 0.2481], ["Pt", "1f", 0.5, 0.5, 0], ["Cu", "1h", 0.5, 0.5, 0.5]], "relaxed_in": "r²SCAN", "starting_structure": "a calculated one from the Alexandria database"}, "values": {"plasma_frequency_eV": 6.99, "rms_fermi_velocity_1e5_m_per_s": 10.0, "resistivity_times_mean_free_path_1e-16_ohm_m2": 10.5, "lowest_plasma_frequency_eV": 6.15, "highest_plasma_frequency_eV": 7.51, "resistivity_times_mean_free_path_along_best_axis_1e-16_ohm_m2": 9.55, "resistivity_times_mean_free_path_along_worst_axis_1e-16_ohm_m2": 12.4}, "ground_state": {"method": "r²SCAN", "program": "dft", "energy_above_hull_meV_per_atom": 75, "magnetic_order": "none"}, "notes_on_the_results": {"notes": ["The plasma frequency is 7.51 eV along b, 7.25 along c and 6.15 along a, with a root mean square of 6.99. On their own k-mesh, these sums have 0.29 states per eV and atom at the Fermi level.", "The resistivity times λ is 9.55 × 10⁻¹⁶ Ω m² along b, 9.96 along c and 12.4 along a, with a harmonic mean of 10.5.", "The remaining notes are on the crystal's structure and ground state.", "Another structure of this formula, one built by analogy with a form of Mg₂PtAg, in space group Fm-3m, lies 46 meV per atom below the crystal."]}, "run_times": {"this_property": ["r²SCAN single point with band energies, 4 runs (4 atoms, 700 k-points): from 8 s (bands at 210 k-points) to 15 s (bands at 320 k-points) on 4 vCPUs (Intel Xeon), summing to 44 s.", "r²SCAN single point with band energies (4 atoms, 700 k-points, bands at 1,368 k-points): 6 s on 16 vCPUs (Intel Xeon).", "BoltzTraP2, band interpolation and Boltzmann transport, 3 runs (4 atoms, 4 bands): from 12 s (210 irreducible k-points) to 17 s (1,368 irreducible k-points) on 4 vCPUs (AMD EPYC), summing to 43 s.", "Together these used 7.4 vCPU-minutes."]}}